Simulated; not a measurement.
{"formula": "Mg2CdBr6·12H2O", "space_group": "R-3", "property": "relaxed structure and formation energy", "method": {"name": "r²SCAN+rVV10", "program": "dft", "known_error": "On molecular and organic crystals with hydrogen in our tests, none with a Hubbard U, it put 14 formation energies 0.1 eV per atom below their measured enthalpies, and made volumes 5% too small, on average. Its competing phases and elements may have used any of our builds. Put on one zero, their energies agreed within 0.13 meV per atom in nine of ten, but about one magnetic run in fifty ended in another state."}, "notes": ["The hull is built from a list of measured and predicted phases of these elements, in the same method. Most of those were relaxed by a learned potential and then loosely by DFT, which in a few left the potential's cell as it was.", "The formation energy leaves out zero-point energy, which matters with so much hydrogen.", "The cohesive energy is relative to free atoms, and not to free molecules.", "A label such as O1 counts that element's sites, in the structure's order.", "Our list of phases has no other structure of this formula, so none was compared.", "In a crystal of molecules, the gap in r²SCAN+rVV10 was typically 35 to 45% narrower than by G₀W₀ in our tests."], "values": {"formation_energy_eV_per_atom": -1.205, "energy_above_hull_meV_per_atom": 0, "cohesive_energy_eV_per_atom": 3.52, "band_gap_eV": 4.19, "gap_is_direct": false, "least_direct_gap_eV": 4.21, "density_g_per_cm3": 2.65, "volume_Å3_per_atom": 11.93, "magnetic_order": "none", "dimensions_of_bonding": 0, "is_polar": false, "nearest_neighbours_Å": {"O–H": 0.97, "Mg–O": 2.05, "H–Br": 2.27, "Cd–Br": 2.79}, "neighbours": {"Mg": "6 O at 2.05 Å [MgO₆ octahedron]", "Cd": "6 Br at 2.79 Å [CdBr₆ octahedron]", "O1 and O2": "2 H at 0.97 to 0.98 Å (107 to 109° apart) and 1 Mg at 2.05 Å", "H1, H2 and H3": "1 O at 0.97 to 0.98 Å, facing 1 Br at 2.27 to 2.43 Å (O–H···Br 144 to 174°)", "H4": "1 O at 0.97 Å, facing 1 Br at 2.57 Å (O–H···Br 141°)", "Br": "1 H at 2.27 Å (bonded to another atom) and 1 Cd at 2.79 Å"}, "lowest_mixture_of_other_formulas": [{"formula": "MgBr2·6H2O", "space_group": "C2/m", "share_of_atoms": 0.933, "formation_energy_eV_per_atom": -1.214, "structure_is_from": "the Materials Project"}, {"formula": "CdBr2", "space_group": "P6_3mc", "share_of_atoms": 0.067, "formation_energy_eV_per_atom": -1.048, "structure_is_from": "the Materials Project"}], "energy_above_that_mixture_meV_per_atom": -1}, "structure": {"cell": {"a": 10.227, "c": 17.784}, "sites": [["Mg", "6c", 0, 0, 0.323], ["Cd", "3a", 0, 0, 0], ["O", "18f", 0.0673, 0.1912, 0.3861], ["O", "18f", 0.07, 0.1874, 0.7437], ["H", "18f", -0.0022, 0.7799, 0.588], ["H", "18f", 0.0315, 0.1805, 0.7947], ["H", "18f", 0.0536, 0.5546, 0.4084], ["H", "18f", 0.0872, 0.8292, 0.4011], ["Br", "18f", 0.0757, 0.8273, 0.0926]], "relaxed_in": "r²SCAN+rVV10", "before_relaxation": {"source": "a calculated one from the Materials Project", "space_group": "R-3", "cell": {"a": 10.48, "c": 18.715}, "sites": [["Mg", "6c", 0, 0, 0.3218], ["Cd", "3a", 0, 0, 0], ["O", "18f", 0.0605, 0.1845, 0.3842], ["O", "18f", 0.0697, 0.1849, 0.7413], ["H", "18f", 0.0076, 0.7939, 0.5901], ["H", "18f", 0.031, 0.1807, 0.7897], ["H", "18f", 0.0582, 0.5587, 0.4063], ["H", "18f", 0.0862, 0.8396, 0.4025], ["Br", "18f", 0.0617, 0.8175, 0.0914]]}}, "notes_on_the_results": {"notes": ["DFT reaches this structure both by itself and after a learned potential has taken the relaxation's first steps. No distortion of lower symmetry was looked for, except any that an order of spins or orbitals brings, so the crystal may be unstable against one.", "The strongest bonds, judged by their lengths, form separate MgO₆H₁₂ and CdBr₆ groups, and the shortest contact between those is H–Br at 2.27 Å. Between atoms other than H it is O–O at 3.19 Å.", "The formation energy is relative to hcp Mg, hcp Cd, O₂ molecules, H₂ molecules and solid Br₂.", "The relaxed crystal is itself among the listed phases, one from the Materials Project, and the Materials Project or the COD lists a sample in its space group.", "No moments survive from a start with parallel spins.", "The band gap is indirect, from the zone-boundary point k = (0.5, 0, 0.5) to Γ. The least direct gap lies at Γ. Here k is in the reciprocal axes of the conventional cell."]}, "run_times": {"relaxation_and_ground_state": ["The learned potential PET-MAD, first guess at the structure, which DFT may not use (45 atoms): 26 s on 4 vCPUs (Intel Xeon).", "r²SCAN+rVV10 single point, 2 runs (45 atoms, 3×3×3 k-mesh, spin-polarised): 24 to 25 s each on 4 vCPUs (AMD EPYC).", "r²SCAN+rVV10 relaxation, 4 runs (45 atoms): from 11 s (80 k-points, 2 steps) to 22 s (3×3×3 k-mesh, 11 steps) on 16 vCPUs (AMD EPYC), summing to 64 s.", "r²SCAN+rVV10 single point with band energies, 2 runs (45 atoms, 3×3×3 k-mesh): 16 s (bands at 25 k-points) and 22 s (bands at 44 k-points) on 4 vCPUs.", "Together these used 25 vCPU-minutes."]}}